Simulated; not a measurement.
{"formula": "KMnVTe3", "space_group": "P2_1/m", "property": "relaxed structure and formation energy", "method": {"name": "r²SCAN+rVV10", "program": "dft"}, "notes": ["A learned potential took the relaxation's first steps, and DFT finished it. No distortion of lower symmetry was looked for, except any that an order of spins or orbitals brings, so the crystal may be unstable against one.", "The values with spin–orbit coupling rest on a further run, with no atom moved and the spins started along c. All the others leave it out.", "The hull is built from a list of measured and predicted phases of these elements, in the same method. Most of those were relaxed by a learned potential and then loosely by DFT, which in a few left the potential's cell as it was.", "In our tests the cohesive energies of 22 transition metals missed by 0.4 eV per atom on average, and a compound carries its elements' errors in proportion.", "A label such as Te1 counts that element's sites, in the structure's order.", "Our list of phases has no other structure of this formula, so none was compared.", "Its gap is called direct or indirect in the zone of the magnetic cell, which is twice as large as the crystal's primitive cell and folds its bands.", "r²SCAN+rVV10 can choose the wrong magnetic order, or give one to a crystal that really has none."], "caution": "Some of these results are doubtful; see the notes after them.", "structure": {"cell": {"a": 9.042, "b": 4.166, "c": 10.805, "beta": 119.26}, "sites": [["K", "2e", 0.0457, 0.25, 0.2482], ["Mn", "2e", 0.5255, 0.25, 0.6065], ["V", "2e", 0.4732, 0.25, 0.122], ["Te", "2e", 0.3039, 0.25, 0.841], ["Te", "2e", 0.6883, 0.25, 0.4514], ["Te", "2e", 0.7429, 0.25, 0.8796]], "relaxed_in": "r²SCAN+rVV10", "before_relaxation": {"source": "a calculated one from the Alexandria database", "space_group": "P2_1/m", "cell": {"a": 9.057, "b": 3.966, "c": 10.611, "beta": 115}, "sites": [["K", "2e", 0.0176, 0.25, 0.2709], ["Mn", "2e", 0.5343, 0.25, 0.6232], ["V", "2e", 0.4665, 0.25, 0.1661], ["Te", "2e", 0.3367, 0.25, 0.8743], ["Te", "2e", 0.6872, 0.25, 0.4449], ["Te", "2e", 0.7643, 0.25, 0.8732]]}}, "values": {"formation_energy_eV_per_atom": -0.761, "energy_above_hull_meV_per_atom": 37, "cohesive_energy_eV_per_atom": 3.57, "band_gap_eV": 0.24, "gap_is_direct": true, "least_direct_gap_eV": 0.24, "density_g_per_cm3": 4.94, "volume_Å3_per_atom": 29.59, "magnetic_order": "antiferromagnetic", "kind_of_order_is_decided_in_this_method": true, "net_moment_μB_per_formula_unit": 0.0, "formation_energy_with_spin_orbit_eV_per_atom": -0.755, "band_gap_with_spin_orbit_eV": 0.24, "dimensions_of_bonding": 3, "is_polar": false, "nearest_neighbours_Å": {"Mn–Te": 2.63, "V–Te": 2.65, "K–Te": 3.5}, "neighbours": {"K": "7 Te at 3.50 to 3.61 Å", "Mn": "4 Te (1 at 2.63, 2 at 2.70 and 1 at 2.72 Å) and 2 Mn at 2.97 Å [MnTe₄ tetrahedron, angles 101 to 114°]", "V": "6 Te at 2.65 to 3.11 Å [VTe₆ octahedron, uneven bonds, angles 80 to 98°]", "Te1": "3 V (1 at 2.65 and 2 at 2.79 Å) and 2 K at 3.50 Å", "Te2": "3 Mn (2 at 2.70 and 1 at 2.72 Å), 1 V at 3.11 Å and 2 K at 3.61 Å", "Te3": "1 Mn at 2.63 Å, 2 V at 2.85 Å and 3 K (2 at 3.53 and 1 at 3.56 Å)"}, "shortest_distances_of_other_pairs_Å": {"V–V": 3.57, "Mn–V": 3.59, "K–Mn": 3.99}, "lowest_mixture_of_other_formulas": [{"formula": "K2Mn3Te4", "space_group": "Ibam", "share_of_atoms": 0.375, "formation_energy_eV_per_atom": -0.887, "structure_is_by_analogy": true}, {"formula": "V3Te4", "space_group": "C2/m", "share_of_atoms": 0.292, "formation_energy_eV_per_atom": -0.595, "structure_is_from": "the Materials Project"}, {"formula": "K2MnTe2", "space_group": "Ibam", "share_of_atoms": 0.208, "formation_energy_eV_per_atom": -1.073, "structure_is_from": "the Materials Project"}, {"formula": "VTe2", "space_group": "Pa-3", "share_of_atoms": 0.125, "formation_energy_eV_per_atom": -0.547, "structure_is_by_analogy": true}], "energy_above_that_mixture_meV_per_atom": 37}, "notes_on_the_results": {"notes": ["The crystal's relaxation moved far from the starting structure.", "Through its 4 Te, Mn shares edges with 2 Mn and 2 V, and corners with 2 Mn (Mn–Te–Mn 101°) and 1 V. Through its 6 Te, V shares edges with 2 Mn and 4 V, and a corner with 1 Mn. That count leaves out K.", "The formation energy is relative to bcc K, antiferromagnetic δ-Mn (lower in r²SCAN+rVV10 than its usual form), bcc V and trigonal Te.", "Spin–orbit coupling changes the gap by at most a third, and on average narrows the direct gaps by under a third of the least one, so the bands are taken not to be inverted by it. Its band edges weren't searched for again with spin–orbit coupling, so its gap with that may be too wide.", "Calculated moments can open a gap as narrow as this crystal's in one that is really a metal, as r²SCAN's do in TaSe₂, though a real gap may also be wider."], "on_the_method": {"known_error": "On compounds with a large volume per atom in our tests, it missed measured formation enthalpies by 0.06 eV per atom and volumes by 1.7% on average. Its competing phases and elements may have used any of our builds. Put on one zero, their energies agreed within 0.13 meV per atom in nine of ten, but about one magnetic run in fifty ended in another state."}}, "run_times": {"relaxation_and_ground_state": ["The learned potential PET-OMat, first guess at the structure, which DFT may not use (12 atoms): 13 s on 4 vCPUs (AMD EPYC).", "r²SCAN+rVV10 single point (12 atoms, 32 k-points, spin-polarised): 36 s on 4 vCPUs (Intel Xeon).", "r²SCAN+rVV10 single point, 31 runs (spin-polarised): from 15 s (12 atoms, 144 k-points, light settings) to 60 s (24 atoms, 72 k-points, light settings) on 16 vCPUs (Intel Xeon), summing to 19 min.", "r²SCAN+rVV10 relaxation, 4 runs (spin-polarised): from 27 s (12 atoms, 120 k-points, 2 steps) to 78 s (12 atoms, 120 k-points, 13 steps) on 16 vCPUs (Intel Xeon), summing to 3.6 min.", "r²SCAN+rVV10 single point with band energies, 3 runs (24 atoms, spin-polarised): from 35 s (18 k-points, bands at 14 k-points) to 1.7 min (60 k-points, bands at 85 k-points) on 16 vCPUs (Intel Xeon), summing to 3.3 min.", "r²SCAN+rVV10+SOC single point with band energies (24 atoms, 18 k-points, bands at 14 k-points): 3.5 min on 16 vCPUs (Intel Xeon).", "Together these used 7.9 vCPU-hours."]}}